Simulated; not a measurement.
{"formula": "Li5Ca9(BO3)7F2", "space_group": "P1", "property": "orbital make-up of the electronic states", "method": {"name": "r²SCAN, with Löwdin's projections of the states", "program": "our DFT code", "known_error": "In our tests on 61 crystals, our DFT code and VASP agreed within 0.05 eV on a centre and 1 point on a share nine times in ten, but another choice of orbitals often changes a share by 10 to 60% of itself, and typically moves a centre by 0.1 eV, or by 0.3 for an early metal's d and 0.7 for a metal's p."}, "notes": ["Our DFT code projects the states on free atoms' orbitals, made orthogonal by Löwdin's method, and our own script averages over energy, so counts and shares are approximate.", "A shell's centre is the mean energy of the middle 80% of its filled states, over all its element's atoms, and its marks are the means around their 10% and 90% points. Its count includes its share of the bonds, so a formally empty shell has one too.", "What a shell has below the lowest energy that is counted, as in the 2s bands of N, O and F, is left out, so its count can be short.", "Energies are from the valence-band top, and states are counted down to −12 eV. A shell may have gaps between its marks, so its centre is a mean and needn't be a level. Weight in a distant band can pull a mark far out, and the centre too.", "The shares of the highest filled and the lowest empty state are means over any states that are degenerate with them. Those within 0.3 eV can differ, since a flatter band nearby can outweigh that state.", "The empty d shell of Ca is projected on for the shares, and not for the counts.", "The d shell of Ca is wide enough to take in part of the neighbours' states, so its weight in the filled states can be too high.", "The remaining notes are on the crystal's structure and ground state.", "The gap in r²SCAN is typically 20 to 30% too narrow, by our tests."], "caution": "Some of these results are doubtful; see the notes after them.", "structure": {"cell": {"a": 3.545, "b": 12.838, "c": 12.892, "alpha": 60.12, "beta": 88.17, "gamma": 87.96}, "sites": [["Li", "1a", 0, 0, 0], ["Li", "1a", 0.0281, 0.4481, 0.8853], ["Li", "1a", 0.0721, 0.6761, 0.4764], ["Li", "1a", 0.5233, 0.1156, 0.5116], ["Li", "1a", 0.9917, 0.5174, 0.161], ["Ca", "1a", 0.0175, 0.8594, 0.7197], ["Ca", "1a", 0.0532, 0.0941, 0.3313], ["Ca", "1a", 0.4678, 0.5204, 0.3678], ["Ca", "1a", 0.497, 0.7972, 0.9961], ["Ca", "1a", 0.4982, 0.2297, 0.8465], ["Ca", "1a", 0.524, 0.3548, 0.1005], ["Ca", "1a", 0.5417, 0.62, 0.6965], ["Ca", "1a", 0.6018, 0.8839, 0.27], ["Ca", "1a", 0.9971, 0.2518, 0.5878], ["B", "1a", 0.0166, 0.6124, 0.9268], ["B", "1a", 0.0234, 0.7279, 0.2137], ["B", "1a", 0.0411, 0.1377, 0.0949], ["B", "1a", 0.5003, 0.0283, 0.8014], ["B", "1a", 0.5097, 0.3177, 0.3359], ["B", "1a", 0.5574, 0.8501, 0.5031], ["B", "1a", 1.0077, 0.4484, 0.6232], ["O", "1a", 0.0121, 0.4942, 0.0187], ["O", "1a", 0.0123, 0.7074, 0.9477], ["O", "1a", -0.0027, 0.3314, 0.7157], ["O", "1a", 0.0252, 0.6331, 0.8106], ["O", "1a", 0.041, 0.2295, 0.1221], ["O", "1a", 0.0634, 0.5414, 0.6439], ["O", "1a", 0.0928, 0.0208, 0.1887], ["O", "1a", 0.1577, 0.7377, 0.3075], ["O", "1a", 0.4979, 0.011, 0.9162], ["O", "1a", 0.4913, 0.4306, 0.2372], ["O", "1a", 0.5006, 0.9281, 0.7877], ["O", "1a", 0.5027, 0.1428, 0.7056], ["O", "1a", 0.5033, 0.3031, 0.4497], ["O", "1a", 0.5296, 0.8312, 0.6178], ["O", "1a", 0.5344, 0.2175, 0.3231], ["O", "1a", 0.5649, 0.963, 0.4043], ["O", "1a", 0.5781, 0.7524, 0.4851], ["O", "1a", 0.9543, 0.8293, 0.1056], ["O", "1a", 0.9597, 0.6161, 0.2296], ["O", "1a", 0.9655, 0.47, 0.5069], ["O", "1a", 0.9878, 0.1605, 0.9812], ["F", "1a", 0.0246, 0.0719, 0.5425], ["F", "1a", 0.5305, 0.4078, 0.8845]], "relaxed_in": "r²SCAN", "starting_structure": "a measured one from the Crystallography Open Database"}, "values": {"filled_shells": {"B 2p": {"electrons_per_atom": 1.1, "centre_eV": -4.26, "lower_mark_eV": -4.9, "upper_mark_eV": -3.5}, "O 2p": {"electrons_per_atom": 5.1, "centre_eV": -2.6, "lower_mark_eV": -5.2, "upper_mark_eV": -0.8}, "F 2p": {"electrons_per_atom": 5.8, "centre_eV": -4.07, "lower_mark_eV": -4.6, "upper_mark_eV": -3.6}}, "shares_within_0.3_eV_of_the_valence_band_top_percent": {"O 2p": 96, "Ca 3d": 3, "the rest": 1}, "shares_within_0.3_eV_of_the_conduction_band_bottom_percent": {"Ca 3d": 8, "O 2p": 3, "the rest": 88}, "shares_of_the_highest_filled_state_percent": {"O 2p": 98, "Ca 3d": 1, "the rest": 1}, "shares_of_the_lowest_empty_state_percent": {"Ca 3d": 5, "O 2p": 1, "the rest": 94}}, "ground_state": {"method": "r²SCAN", "program": "our DFT code", "energy_above_hull_meV_per_atom": 5, "magnetic_order": "none"}, "notes_on_the_results": {"notes": ["The rest of the states lies in shells that aren't named, such as most elements' outer s, or in no orbital, as between the atoms. At the conduction-band bottom it is so large that the named shells are a poor description. Most metals' empty p shells aren't projected on, so their neighbours' counts and shares take in part of that weight.", "The remaining notes are on the crystal's structure and ground state.", "The crystal's relaxation moved far from the starting structure."]}, "run_times": {"this_property": ["Our DFT code, r²SCAN single point with density of states, 2 runs (44 atoms, 63 k-points, 400-point k-mesh for the density of states): 6.0 to 6.1 min each on 16 vCPUs (AMD EPYC).", "Of these, the runs added for the analysis of the shells (methods run: r²SCAN) used 98 vCPU-minutes.", "Of these, the runs added for the analysis of the band edges (methods run: r²SCAN) used 95 vCPU-minutes.", "A calculation may also rest on runs that weren't added for it."]}}